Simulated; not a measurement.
{"formula": "Hf4In5Al2", "space_group": "P2/m", "property": "orbital make-up of the electronic states", "method": {"name": "r²SCAN, with Löwdin's projections of the states", "program": "our DFT code", "known_error": "In our tests on 61 crystals, our DFT code and VASP agreed within 0.05 eV on a centre and 1 point on a share nine times in ten, but another choice of orbitals often changes a share by 10 to 60% of itself, and typically moves a centre by 0.1 eV, or by 0.3 for an early metal's d and 0.7 for a metal's p."}, "notes": ["Our DFT code projects the states on free atoms' orbitals, made orthogonal by Löwdin's method, and our own script averages over energy, so counts and shares are approximate.", "A shell's centre is the mean energy of the middle 80% of its filled states, over all its element's atoms, and its marks are the means around their 10% and 90% points. Its count includes its share of the bonds, so a formally empty shell has one too.", "Energies are from the Fermi level, and states are counted down to −17 eV. A shell may have gaps between its marks, so its centre is a mean and needn't be a level. Weight in a distant band can pull a mark far out, and the centre too.", "Densities of states are of both spins, and are converged to about 5%, except beside narrow peaks and in dips. Those at the Fermi level are averaged over about 0.1 eV, so beside a steep edge they take in its tail.", "The rest of the states lies in shells that aren't named, such as most elements' outer s, or in no orbital, as between the atoms. Most metals' empty p shells aren't projected on, so their neighbours' counts and shares take in part of that weight.", "These states are calculated without spin–orbit coupling, which would split Hf 5d and In 5p."], "structure": {"cell": {"a": 7.576, "b": 3.129, "c": 9.644, "beta": 94.43}, "sites": [["Hf", "2m", 0.2379, 0, 0.5561], ["Hf", "2m", 0.3264, 0, 0.1241], ["In", "1b", 0, 0.5, 0], ["In", "2n", 0.0609, 0.5, 0.3088], ["In", "2n", 0.3223, 0.5, 0.8425], ["Al", "2n", 0.4391, 0.5, 0.3686]], "relaxed_in": "r²SCAN", "starting_structure": "a calculated one from the Alexandria database"}, "values": {"filled_shells": {"Hf 5d": {"electrons_per_atom": 3.2, "centre_eV": -2.25, "lower_mark_eV": -5.8, "upper_mark_eV": -0.5}, "In 5s": {"electrons_per_atom": 1.0, "centre_eV": -6.36, "lower_mark_eV": -9.2, "upper_mark_eV": -2.7}, "In 5p": {"electrons_per_atom": 2.2, "centre_eV": -3.45, "lower_mark_eV": -7.7, "upper_mark_eV": -1.0}, "Al 3p": {"electrons_per_atom": 2.2, "centre_eV": -3.7, "lower_mark_eV": -7.6, "upper_mark_eV": -1.3}}, "states_at_the_fermi_level_per_eV_per_atom": 0.47, "mean_states_per_eV_per_atom_in_ranges_from_the_fermi_level": {"−1.5 to 0 eV": 0.5, "−0.3 to 0 eV": 0.38, "0 to 0.3 eV": 0.44, "0 to 1.5 eV": 0.61}, "shares_at_the_fermi_level_percent": {"Hf 5d": 68, "In 5p": 16, "Al 3p": 6, "In 5s": 2, "the rest": 8}, "states_at_the_fermi_level_per_eV_per_atom_of_its_element": {"Hf 5d": 0.89, "In 5s": 0.025, "In 5p": 0.16, "Al 3p": 0.16}}, "ground_state": {"method": "r²SCAN", "program": "our DFT code", "energy_above_hull_meV_per_atom": 45, "magnetic_order": "none"}, "notes_on_the_results": {"notes": ["Within 1.5 eV of the Fermi level the density of states, per eV and atom and averaged over about 0.1 eV, is highest (0.91) at +1.05 eV. Within 1.5 eV of the Fermi level it is lowest (0.31) at −0.50 eV."]}, "run_times": {"this_property": ["Our DFT code, r²SCAN single point with density of states (11 atoms, 220 k-points, 1,323-point k-mesh for the density of states): 69 s on 16 vCPUs (Intel Xeon)."]}}